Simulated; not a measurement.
{"formula": "Bi4Se3S3", "space_group": "Pmc2_1", "property": "point defect", "of": {"defect": "Bi vacancy", "site": ["Bi", "2a", 0, 0.0877, 0]}, "method": {"name": "r²SCAN+rVV10 supercell at one k-point, searched from several starting structures in PBEsol, corrected for its size, and set against HSE06's band edges", "program": "VASP 6.6.1, with our DFT code for the band edges and the permittivity, and pydefect 0.10.1 for the correction", "known_error": "This sort of defect wasn't checked systematically, but donors' levels deeper than 0.1 eV were 0.4 eV from measured ones on average, and anion vacancies' 0.6 eV; formation energies were 0.5 eV off for Schottky and Frenkel pairs, nearly all in halides, and a like calculation of neutral oxygen vacancies was 0.8 eV off."}, "notes": ["Charges from +3 to −3 were calculated, in a supercell of 60 atoms whose images lie 11.3 Å apart. There, at one mean-value k-point, away from Γ, VASP relaxed 56 defect structures with PBEsol, and then, with r²SCAN+rVV10, the best at each charge that the defect held. A relaxation stops, often at its first step in the second functional, once it is predicted to gain under 4 meV more in the first or 8 meV in the second, and that gain is counted. One that runs out of steps may have up to 50 meV left. The size correction (after Kumagai and Oba) uses a static permittivity of 20 to 107 by axis. Of three sites it is on the one that is lowest at a charge of −3, by 0.16 and 0.51 eV in PBEsol. Its other charges were started only there, and on another site its levels may differ. Of the four sites that Bi has, only three were calculated.", "At a charge of −1 or above, the vacancy's holes can bond the anions around it in many ways. So further starting structures brought those anions together, or moved one towards the empty site. The most promising new structures, if any, were also relaxed in r²SCAN+rVV10, and count where it finds them clearly lower. A still lower one isn't ruled out.", "Only the nearest neighbours are listed, so longer bonds may be left out.", "The remaining notes are on the crystal's structure and ground state.", "Without spin–orbit coupling, the gap in r²SCAN+rVV10 of a compound of Pb, Bi or Po can be far wider than the real one, as it is in PbTe and Bi₂Te₃.", "With spin–orbit coupling a gap in r²SCAN+rVV10 is usually too narrow, so it needn't be nearer the real one than the gap without."], "structure": {"cell": {"a": 4.062, "b": 11.312, "c": 11.572}, "sites": [["Bi", "2a", 0, 0.0877, 0], ["Bi", "2a", 0, 0.2911, 0.3265], ["Bi", "2b", 0.5, 0.2114, 0.6505], ["Bi", "2b", 0.5, 0.4215, 0.9702], ["Se", "2a", 0, 0.0469, 0.7099], ["Se", "2a", 0, 0.3846, 0.5433], ["Se", "2b", 0.5, 0.1177, 0.4337], ["S", "2a", 0, 0.3075, 0.8651], ["S", "2b", 0.5, 0.1991, 0.1063], ["S", "2b", 0.5, 0.4456, 0.2738]], "relaxed_in": "r²SCAN+rVV10", "starting_structure": "a calculated one from the Materials Project"}, "values": {"host_band_gap_eV": 1.68, "stable_charges": [3, 1, -3], "transition_levels": [{"charges": "+3/+1", "above_valence_band_eV": 0.44, "below_conduction_band_eV": 1.24}, {"charges": "+1/-3", "above_valence_band_eV": 0.79, "below_conduction_band_eV": 0.89}], "formation_energy_with_fermi_level_at_valence_band_top_eV": {"+3": -0.45, "+2": 0.1, "+1": 0.43, "0": 1.82, "-1": 2.23, "-3": 3.6}, "formation_energy_with_fermi_level_in_mid_gap_eV": 1.08, "growth_for_these_energies": {"favours_the_defect": "most", "chemical_potentials_from_elements_at_0_K_eV": {"Bi": -1.1}, "in_equilibrium_with": ["the phases into which the crystal would decompose, in its place", "elemental Se", "solid Bi₂S₃ from the Materials Project", "solid Bi₂Se₂S (structure by analogy)"]}, "opposite_growth": {"chemical_potentials_from_elements_at_0_K_eV": {"Bi": 0.0}, "in_equilibrium_with": ["the phases into which the crystal would decompose, in its place", "elemental Bi"], "adds_to_formation_energy_eV": 1.1}}, "ground_state": {"method": "r²SCAN+rVV10", "program": "our DFT code", "energy_above_hull_meV_per_atom": 11, "magnetic_order": "none"}, "notes_on_the_results": {"notes": ["Aligned by the mean electrostatic potential, HSE06's valence-band top lies 0.23 eV below r²SCAN+rVV10's, and its conduction-band bottom 0.08 eV above r²SCAN+rVV10's, whose gap is 1.38 eV with the supercell's settings. These values leave out spin–orbit coupling, which narrows the ground state's gap by 0.51 eV. Unless it is said below, a deep level stays put while those edges move, so its depth changes by that edge's shift.", "The level (+3/+1) takes more than one electron at once (negative U), and there the charge +2 lies 0.11 eV higher. The level (+1/−3) takes more than one electron at once (negative U), and there the charge 0 lies 0.59 eV higher, −1 lies 0.21 eV higher and −2 lies 0.77 eV higher by a hydrogen-like estimate.", "At a charge of −3, its 3 nearest S (at first 2.69 to 2.94 Å away) move by up to 0.4 Å outwards and 0.2 Å inwards, and its 3 nearest Se (at first 2.87 to 3.18 Å away) move by under 0.05 Å on average. At a charge of +1, one S atom nearby moves 2.5 Å, into the empty site, and then has 1 S at 2.05 Å and 1 Se at 2.25 Å. At a charge of +3, one Se atom nearby moves 2.4 Å, into the empty site, and then has 2 S at 2.24 to 2.26 Å, and 4 atoms have between them formed 1 S–S bond of 2.09 Å and 2 S–Se bonds of 2.24 to 2.26 Å.", "At a charge of −1 it or the atoms near it can rearrange, but the best such structure that was found misses being stable by 0.21 eV where it comes nearest: its 3 nearest S (at first 2.69 to 2.94 Å away) move by up to 0.4 Å outwards and 0.8 Å inwards, and its 3 nearest Se (at first 2.87 to 3.18 Å away) move by under 0.05 Å on average, and two S have formed a bond of 2.08 Å.", "These energies put the crystal 11 meV per atom above its competing phases of other formulas, which is within the functional's error, so it is taken as level with them, which narrows the chemical potentials' range or fixes them.", "At a charge of +3 the defect can capture an electron from the conduction-band bottom, which frees 1.13 eV. Its luminescence isn't settled, since with the atoms held the charge of +2 didn't stay on the defect, so these numbers are only for information. The atoms then rearrange, by 26.6 amu^½ Å in mass-weighted distance, and give 1.21 eV to phonons, which is more than that, so it gives off no light. Of that relaxation, 0.08 eV is the correction for the cell's size, mostly for the ions' polarisation beyond it. The motion and its forces are only those within the cell. An atom moves by 1.5 Å or more, so that distance is too long if a like site lies nearer. By the forces that set off that motion, the phonons' mean energy is 3 meV, and so the Huang–Rhys factor is 380. The two states' parabolas cross 0.00 eV up, which is the classical barrier to capture without light. Any error in HSE06's gap passes into these energies. This capture is at the level (+3/+2), 0.56 eV above the valence-band top and 1.13 eV below the conduction-band bottom. That isn't among the levels above, since the state at a charge of +2 misses being stable by 0.11 eV where it comes nearest. In that state, with one unpaired electron and 42% of the atoms' spin on two S, one S atom nearby moves 2.6 Å, into the empty site, and then has 1 S at 2.01 Å and 1 Se at 2.22 Å.", "With the Fermi level less than 0.15 eV above the valence-band top, or less than 0.48 eV below the conduction-band bottom, its energy is below zero, so it would form until it had pushed the Fermi level back."]}, "run_times": {"this_property": ["Our DFT code, r²SCAN single point, 2 runs (20 atoms): 25 s (20 k-points) and 49 s (84 k-points) on 4 vCPUs (AMD EPYC).", "Our DFT code, r²SCAN single point with band energies, 2 runs (20 atoms, 20 k-points): 19 s (bands at 18 k-points) and 28 s (bands at 59 k-points) on 16 vCPUs (AMD EPYC).", "Our DFT code, r²SCAN single point with band energies, 2 runs (20 atoms): 31 s (20 k-points, bands at 7 k-points) and 41 s (63 k-points, bands at 4 k-points) on 4 vCPUs (AMD EPYC).", "Our DFT code, HSE06 single point with band energies (20 atoms, 32 k-points, bands at 3 k-points): 3.5 min on 32 vCPUs (AMD EPYC).", "Our DFT code, r²SCAN DFPT Γ-point phonons, permittivity and Born charges with their ground state (20 atoms, 40 k-points, further k-points of its own for the field's response): 5.7 min on 16 vCPUs (AMD EPYC).", "pydefect, finite-size charge corrections, 67 runs: 2 to 4 s each on 4 vCPUs, summing to 2.8 min.", "Its runs, timed or not, include those on the perfect crystal, and any on an element, but not those behind its hull of competing phases."]}}